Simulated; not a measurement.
{"material": "amorphous SiO₂/largely crystalline HfO₂ with an oxide layer of 75% In and 25% Sr", "family": "dipole layers between amorphous silica and largely crystalline hafnia", "design": {"dopant": "In", "codopant": "Sr", "share": 25}, "added_cations_1e14_per_cm2": {"In": 5.44, "Sr": 1.81}, "method": "Learned potentials made this structure. NEP89 quenched the two films, and PET-MAD relaxed them, and then, with every mass set to 25 u, melted the middle of the stack at 5000 K, held it at 3200 K for 4.5 ps, cooled it to 1400 K in 9 ps and then to 100 K, and relaxed it. r²SCAN at 500 eV (PAW, Γ point, dipole correction) then relaxed it for up to 12 steps, towards 0.12 eV/Å. Atoms tagged 0 stayed where the potentials put them, and those tagged 2 moved as one body. The undoped stacks' and crystalline oxides' values were calculated beforehand in the DFT code, with the same PAW files. A threshold shift is the vacuum step of a blank, which is the same stack with a layer of HfO₂, less this stack's.", "check_against_measurements": "This method missed its check: for six elements, differences between mean shifts were 0.32 V off, where 0.25 was allowed and predicting no change gives 0.44. That supports a large change's direction, and not its size. The other quantities are unchecked. No measured shift was compared for In. Measured with Sr alone, in other stacks: the most negative of five caps of unknown dose (Kirsch et al., Applied Physics Letters, 2008), whose shifts were 0.25 to 0.6 V in size (Sivasubramani et al., VLSI Symposium 2007).", "limits": "There is no silicon channel, gate metal or fixed charge, and the layer was put at the interface by hand. The potentials have no explicit long-range electrostatics. PET-MAD's energies favour large dipoles more than r²SCAN's do, so it probably exaggerates differences between layers. The slab's free faces can set its gap. The melt's height is fixed by an assumed volume for each oxide, which the added thickness mostly repeats.", "note": "This is one small glass. Its step scatters from glass to glass by 0.6 to 1.2 V, depending on the layer, so only the mean of many is a prediction. A state's shares are as the DFT code divides it among the atoms, and another division would give other shares.", "zero_of_the_shifts": "The blank only adds HfO₂ to HfO₂, which should shift nothing, yet its vacuum step lies 0.26 ± 0.05 V from that of the stack with no layer, for an unknown cause. So the zero of these shifts is unsure by about that much, and those from the blank were mostly more negative than the measured ones.", "threshold_shift_of_all_cells_V": {"mean": -0.549, "standard_error": 0.076, "cells": 127, "mean_from_the_stack_with_no_layer": -0.278}, "r2SCAN": {"vacuum_step_hafnia_less_silica_eV": -0.92, "slab_gap_eV": 3.384, "highest_filled_state_shares": {"O": 0.95, "Si": 0.01, "Hf": 0.0, "In": 0.04, "Sr": 0.0}, "lowest_empty_state_shares": {"O": 0.56, "Si": 0.03, "Hf": 0.05, "In": 0.34, "Sr": 0.01}, "threshold_shift_V": -0.72, "largest_force_left_eV_per_angstrom": 0.099, "dopants": {"In": {"effective_coordination_number": 4.98, "oxygen_bond_angstrom": 2.142, "share_of_its_oxygens_on_Si": 0.3, "share_of_its_oxygens_on_Hf": 0.78}, "Sr": {"effective_coordination_number": 5.68, "oxygen_bond_angstrom": 2.54, "share_of_its_oxygens_on_Si": 0.69, "share_of_its_oxygens_on_Hf": 0.38}}, "Si_O_Si_bridges": 42, "oxygens_on_one_Si": 12, "O_O_bonds": 0}, "HSE06_on_that_structure": {"vacuum_step_hafnia_less_silica_eV": -1.018, "slab_gap_eV": 4.512}, "structure_from_the_learned_potentials": {"cell_angstrom": [10.5, 10.5, 29.0], "elements": "O O Si O Si O Si O O O O Si O Si O O Si O O O O O O Si O O O O Si O O O Si Si Si O O Si O O Si O Si O O Si Si O O Si O Si Si O Si Si O O O O O O O O O O O Si O O Si Si O O Hf Hf O O O Hf Hf O O O O Hf Hf O Hf O Hf Hf O O O O O O O Hf Hf O O O O O O O O O Hf Hf O O O Hf Hf O O Hf O Hf O O O O Hf O Hf Hf O Hf Hf O O O O O Hf O Hf O O O O In O O In O O In In O Sr In Sr O O O O O In", "tags": "0000110011101101010100000011000010000101101100111010111101000110010010101112212211121221222121112122111121111221121212222122211122211222121212211111111111111111111", "positions_angstrom": [[2.664, 7.051, 7.514], [5.564, 3.476, 7.986], [6.219, 0.589, 7.016], [2.446, 10.055, 8.926], [3.759, 8.832, 16.794], [5.967, 0.369, 10.314], [6.163, 3.412, 6.485], [1.375, 8.033, 5.482], [4.948, 1.575, 17.925], [3.654, 5.167, 14.213], [6.668, 6.584, 10.079], [8.824, 4.387, 7.303], [4.917, 5.983, 11.94], [4.095, 4.728, 12.733], [7.292, 1.156, 8.128], [0.925, 5.452, 10.35], [5.41, 6.345, 5.992], [4.095, 7.201, 9.815], [6.736, 7.254, 5.683], [10.369, 10.239, 10.106], [0.376, 8.959, 7.733], [8.032, 5.595, 7.983], [9.531, 3.603, 8.544], [0.558, 3.048, 8.566], [3.46, 4.846, 8.564], [6.916, 9.828, 6.281], [5.28, 3.644, 12.776], [7.748, 2.406, 10.428], [0.179, 8.973, 6.135], [4.008, 6.889, 5.298], [3.392, 2.081, 8.586], [5.607, 4.732, 5.668], [1.261, 4.134, 11.226], [7.649, 8.38, 6.473], [3.836, 6.4, 8.442], [9.908, 4.815, 6.163], [5.872, 1.86, 6.019], [9.684, 10.398, 11.614], [5.21, 6.528, 7.59], [1.107, 8.017, 10.1], [9.668, 2.671, 13.03], [7.77, 8.082, 8.084], [5.317, 7.147, 10.88], [9.217, 6.855, 10.021], [9.162, 8.438, 5.836], [3.307, 0.58, 7.964], [7.941, 6.818, 9.044], [9.805, 1.458, 12.019], [0.092, 3.883, 12.361], [0.934, 4.253, 6.057], [10.229, 2.586, 14.56], [4.21, 3.451, 8.85], [6.583, 1.742, 9.64], [8.074, 9.952, 11.608], [0.947, 9.379, 9.214], [6.457, 10.041, 11.608], [0.987, 2.714, 5.436], [5.198, 2.888, 10.109], [1.383, 4.032, 7.587], [1.86, 5.415, 5.424], [4.829, 0.07, 7.712], [1.174, 2.975, 10.069], [5.786, 0.228, 12.978], [2.594, 0.757, 6.509], [7.766, 3.491, 6.504], [4.87, 4.778, 17.586], [0.278, 0.039, 5.628], [2.464, 6.873, 5.894], [5.723, 8.56, 11.544], [0.528, 1.597, 7.817], [0.197, 6.843, 10.762], [1.073, 1.298, 6.287], [8.201, 3.648, 16.203], [10.211, 8.675, 17.957], [8.826, 8.6, 19.517], [2.611, 8.711, 23.282], [1.14, 8.714, 21.888], [2.305, 1.56, 17.845], [9.111, 8.722, 21.681], [2.613, 1.709, 23.281], [6.395, 0.027, 18.414], [8.131, 0.398, 15.302], [7.702, 1.498, 17.813], [1.465, 10.462, 23.702], [4.935, 9.124, 17.882], [2.612, 5.207, 23.279], [0.028, 3.46, 22.166], [10.272, 5.092, 17.898], [7.865, 5.212, 23.266], [3.91, 6.959, 23.651], [5.275, 6.961, 22.176], [1.261, 3.582, 18.219], [3.909, 10.46, 23.656], [5.076, 3.369, 20.065], [7.713, 9.108, 17.664], [2.765, 8.476, 13.421], [9.112, 1.711, 21.684], [0.043, 0.138, 16.394], [1.144, 5.209, 21.883], [5.273, 10.461, 22.178], [4.066, 5.04, 19.473], [1.433, 6.329, 15.868], [2.432, 3.606, 16.44], [4.677, 6.904, 19.991], [3.857, 8.715, 21.695], [2.596, 3.424, 19.653], [10.403, 7.003, 19.992], [2.373, 8.718, 17.77], [7.827, 3.666, 19.215], [6.387, 8.712, 21.882], [5.276, 3.46, 22.175], [9.037, 5.261, 19.571], [10.316, 3.468, 20.051], [6.389, 1.709, 21.889], [3.422, 1.625, 14.203], [0.03, 6.961, 22.164], [3.711, 1.658, 19.578], [9.162, 6.964, 23.634], [6.719, 10.459, 23.7], [7.864, 8.712, 23.267], [9.115, 5.213, 21.681], [9.065, 9.313, 16.164], [1.465, 3.461, 23.702], [9.16, 10.464, 23.644], [3.861, 1.708, 21.695], [10.3, 0.114, 19.854], [9.162, 1.888, 16.133], [2.513, 10.45, 19.736], [7.867, 1.71, 23.271], [0.027, 10.464, 22.168], [3.909, 3.456, 23.651], [3.633, 1.912, 16.131], [8.905, 1.858, 19.541], [6.389, 5.212, 21.881], [6.72, 3.464, 23.697], [1.467, 6.958, 23.697], [9.665, 7.79, 15.092], [9.16, 3.463, 23.637], [1.027, 10.482, 18.273], [3.861, 5.207, 21.695], [3.28, 5.551, 16.111], [1.143, 1.712, 21.886], [6.721, 6.963, 23.695], [5.126, 0.061, 20.067], [0.026, 6.778, 12.354], [0.794, 8.099, 13.74], [10.268, 2.091, 17.95], [4.019, 7.427, 16.114], [6.256, 2.157, 13.814], [2.444, 5.577, 18.292], [10.452, 9.652, 12.766], [6.49, 3.4, 17.45], [3.662, 10.197, 13.691], [3.651, 10.187, 15.907], [7.11, 4.361, 11.327], [0.908, 6.951, 17.874], [9.842, 5.231, 15.099], [2.762, 4.281, 11.858], [5.497, 2.594, 15.669], [7.885, 6.873, 19.399], [7.786, 10.455, 19.867], [8.099, 3.128, 13.221], [3.783, 8.768, 19.647]]}, "structure_after_r2SCAN": {"cell_angstrom": [10.5, 10.5, 29.0], "elements": "O O Si O Si O Si O O O O Si O Si O O Si O O O O O O Si O O O O Si O O O Si Si Si O O Si O O Si O Si O O Si Si O O Si O Si Si O Si Si O O O O O O O O O O O Si O O Si Si O O Hf Hf O O O Hf Hf O O O O Hf Hf O Hf O Hf Hf O O O O O O O Hf Hf O O O O O O O O O Hf Hf O O O Hf Hf O O Hf O Hf O O O O Hf O Hf Hf O Hf Hf O O O O O Hf O Hf O O O O In O O In O O In In O Sr In Sr O O O O O In", "tags": "0000110011101101010100000011000010000101101100111010111101000110010010101112212211121221222121112122111121111221121212222122211122211222121212211111111111111111111", "positions_angstrom": [[2.664, 7.051, 7.514], [5.564, 3.476, 7.986], [6.219, 0.589, 7.016], [2.446, 10.055, 8.926], [3.924, 9.056, 16.316], [5.959, 0.246, 10.219], [6.163, 3.412, 6.485], [1.375, 8.033, 5.482], [5.103, 1.771, 17.53], [3.882, 5.116, 13.965], [6.775, 6.623, 10.041], [8.824, 4.387, 7.303], [5.132, 5.886, 11.807], [4.365, 4.59, 12.54], [7.292, 1.156, 8.128], [1.136, 5.467, 10.272], [5.41, 6.345, 5.992], [4.152, 7.193, 9.81], [6.736, 7.254, 5.683], [10.444, 10.146, 10.214], [0.376, 8.959, 7.733], [8.032, 5.595, 7.983], [9.531, 3.603, 8.544], [0.558, 3.048, 8.566], [3.46, 4.846, 8.564], [6.916, 9.828, 6.281], [5.569, 3.546, 12.606], [7.746, 2.222, 10.506], [0.179, 8.973, 6.135], [4.008, 6.889, 5.298], [3.392, 2.081, 8.586], [5.607, 4.732, 5.668], [1.513, 4.135, 11.099], [7.649, 8.38, 6.473], [3.836, 6.4, 8.442], [9.908, 4.815, 6.163], [5.872, 1.86, 6.019], [9.725, 10.38, 11.694], [5.21, 6.528, 7.59], [1.212, 7.982, 10.035], [9.942, 2.764, 12.892], [7.77, 8.082, 8.084], [5.415, 7.133, 10.828], [9.346, 6.783, 9.942], [9.162, 8.438, 5.836], [3.307, 0.58, 7.964], [8.028, 6.83, 9.023], [10.001, 1.452, 12.002], [0.397, 3.933, 12.252], [0.934, 4.253, 6.057], [10.491, 2.766, 14.421], [4.21, 3.451, 8.85], [6.57, 1.662, 9.646], [8.115, 9.978, 11.583], [0.976, 9.357, 9.213], [6.498, 10.015, 11.551], [0.987, 2.714, 5.436], [5.235, 2.805, 10.064], [1.383, 4.032, 7.587], [1.86, 5.415, 5.424], [4.829, 0.07, 7.712], [1.252, 2.95, 10.012], [5.837, 0.279, 12.856], [2.594, 0.757, 6.509], [7.766, 3.491, 6.504], [5.008, 5.038, 17.146], [0.278, 0.039, 5.628], [2.464, 6.873, 5.894], [5.813, 8.516, 11.545], [0.528, 1.597, 7.817], [0.325, 6.806, 10.694], [1.073, 1.298, 6.287], [8.254, 3.84, 15.836], [10.364, 8.906, 17.508], [9.0, 8.812, 19.059], [2.819, 8.928, 22.814], [1.348, 8.931, 21.42], [2.429, 1.782, 17.406], [9.319, 8.939, 21.213], [2.821, 1.926, 22.813], [6.542, 0.215, 17.981], [8.149, 0.745, 14.804], [7.83, 1.708, 17.44], [1.673, 10.679, 23.234], [5.089, 9.314, 17.425], [2.82, 5.424, 22.811], [0.236, 3.677, 21.698], [10.424, 5.298, 17.406], [8.073, 5.43, 22.798], [4.118, 7.177, 23.184], [5.483, 7.178, 21.708], [1.402, 3.788, 17.796], [4.117, 10.677, 23.189], [5.257, 3.606, 19.579], [7.878, 9.36, 17.162], [2.803, 8.746, 12.958], [9.32, 1.928, 21.216], [0.093, 0.336, 15.962], [1.352, 5.427, 21.415], [5.481, 10.678, 21.711], [4.202, 5.27, 19.043], [1.627, 6.614, 15.326], [2.558, 3.87, 16.064], [4.857, 7.125, 19.528], [4.065, 8.932, 21.228], [2.772, 3.65, 19.2], [10.576, 7.204, 19.518], [2.515, 8.945, 17.247], [8.008, 3.875, 18.811], [6.595, 8.929, 21.415], [5.484, 3.677, 21.708], [9.206, 5.48, 19.108], [10.505, 3.704, 19.595], [6.597, 1.926, 21.421], [3.251, 1.864, 13.818], [0.238, 7.178, 21.697], [3.857, 1.862, 19.129], [9.37, 7.182, 23.166], [6.927, 10.676, 23.233], [8.072, 8.93, 22.8], [9.323, 5.43, 21.213], [9.16, 9.521, 15.617], [1.673, 3.678, 23.235], [9.368, 10.681, 23.176], [4.069, 1.925, 21.227], [10.476, 0.32, 19.418], [9.252, 2.113, 15.835], [2.672, 10.635, 19.258], [8.075, 1.927, 22.804], [0.235, 10.681, 21.701], [4.117, 3.674, 23.184], [3.71, 2.163, 15.668], [9.058, 2.063, 19.135], [6.597, 5.43, 21.414], [6.928, 3.682, 23.229], [1.675, 7.176, 23.229], [9.747, 7.799, 14.962], [9.368, 3.68, 23.169], [1.163, 10.684, 17.814], [4.069, 5.424, 21.228], [3.481, 5.768, 15.753], [1.351, 1.929, 21.419], [6.929, 7.18, 23.228], [5.282, 0.253, 19.618], [0.129, 6.78, 12.281], [1.017, 8.077, 13.661], [10.417, 2.278, 17.559], [4.193, 7.657, 15.616], [6.702, 2.118, 13.663], [2.585, 5.852, 17.849], [10.266, 9.627, 12.998], [6.56, 3.579, 17.096], [3.679, 10.467, 13.287], [3.832, 10.427, 15.46], [7.292, 4.342, 11.116], [1.016, 7.18, 17.339], [9.88, 5.371, 14.709], [3.059, 4.187, 11.596], [5.593, 2.736, 15.294], [8.053, 7.093, 18.944], [7.943, 10.633, 19.432], [8.416, 3.332, 13.023], [3.931, 8.963, 19.182]]}, "run_times": ["melt and quench of 2 cells with the learned potential PET-MAD, 64 runs (163 atoms): 2,027 to 4,912 s each on 4 vCPUs (AMD EPYC, Intel Xeon).", "r²SCAN relaxation, 127 runs (163 atoms): 136 to 1,043 s each on 16 vCPUs (AMD EPYC, Intel Xeon).", "HSE06 single point, 4 runs (163 atoms): 420 to 833 s each on 16 vCPUs (AMD EPYC, Intel Xeon)."]}